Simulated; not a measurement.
{"formula": "Mn3Cr3Te2O16", "space_group": "P1", "property": "magnetic ordering temperature, exchange couplings and magnons", "method": {"name": "r²SCAN linear response, with a classical Monte Carlo", "program": "The DFT code and UppASD 6.0.2"}, "notes": ["These values belong to the calculated collinear order, which may well not be the real one, and another order would have others.", "The spins are turned slightly, with all the electrons free to relax, and the energy is mapped on E = −Σ J e·e over pairs of unit vectors, so a positive J favours parallel spins.", "The response leaves out the U with which the crystal was relaxed.", "The model leaves out anisotropy, which can hold a collinear order against a small gain.", "The Curie–Weiss temperature is much rougher than an ordering temperature, and can have the wrong sign where couplings compete.", "A coupling's neighbours are the number of such pairs that an atom of its first site has, on average.", "An element's sites are numbered as they come in the structure.", "The values leave out spin–orbit coupling.", "The remaining notes are on the crystal's structure and ground state.", "In our tests on oxides, the gap in r²SCAN with a U missed measured ones by 0.5 eV on average, and was about as often too wide as too narrow.", "r²SCAN+U can choose the wrong magnetic order, or give one to a crystal that really has none."], "caution": "Some of these results are doubtful; see the notes after them.", "structure": {"cell": {"a": 5.828, "b": 5.858, "c": 9.082, "alpha": 88.86, "beta": 89.89, "gamma": 60.43}, "sites": [["Mn", "1a", 0, 0, 0], ["Mn", "1a", 0.1568, 0.6682, 0.5035], ["Mn", "1a", 0.657, 0.1718, 0.4988], ["Cr", "1a", 0.0016, 0.4916, 0.9994], ["Cr", "1a", 0.4961, 0.9985, 0.0008], ["Cr", "1a", 0.6537, 0.6654, 0.4997], ["Te", "1a", 0.1589, 0.1718, 0.7246], ["Te", "1a", 0.5023, 0.4931, 0.2221], ["O", "1a", 0.1623, 0.1547, 0.1027], ["O", "1a", 0.1788, 0.6562, 0.1114], ["O", "1a", 0.3024, 0.8744, 0.8697], ["O", "1a", 0.3099, 0.3093, 0.8653], ["O", "1a", 0.3535, 0.7803, 0.3611], ["O", "1a", 0.3753, 0.3198, 0.3594], ["O", "1a", 0.4787, 0.0088, 0.6104], ["O", "1a", 0.488, 0.488, 0.5997], ["O", "1a", 0.6681, 0.6545, 0.1164], ["O", "1a", 0.6695, 0.1724, 0.1111], ["O", "1a", 0.7909, 0.3469, 0.3746], ["O", "1a", 0.8274, 0.8435, 0.4088], ["O", "1a", 0.8356, 0.8378, 0.9056], ["O", "1a", 0.8702, 0.3054, 0.8723], ["O", "1a", 0.9877, 0.0235, 0.616], ["O", "1a", 0.9915, 0.4963, 0.6183]], "relaxed_in": "r²SCAN+U (U = 1.7 eV on Mn and 1 eV on Cr)", "starting_structure": "a calculated one from the Alexandria database"}, "values": {"curie_temperature_K": null, "mean_field_temperature_K": null, "curie_weiss_temperature_K": 0.6, "model_keeps_the_order": false, "magnon_bandwidth_meV": null, "mean_spins_with_what_they_induce_μB": {"Mn1": 3.16, "Mn2": 3.95, "Mn3": 3.09, "Cr3": 2.95, "Cr1": 2.92, "Cr2": 2.93}, "chief_couplings": [{"pair": "Mn3–Cr3", "distance_Å": 2.88, "neighbours": 1, "J_meV": 8.0}, {"pair": "Mn3–Cr3", "distance_Å": 2.98, "neighbours": 1, "J_meV": 2.6}, {"pair": "Mn1–Cr1", "distance_Å": 2.88, "neighbours": 1, "J_meV": 9.8}, {"pair": "Mn1–Cr2", "distance_Å": 2.89, "neighbours": 1, "J_meV": 5.5}, {"pair": "Mn2–Cr3", "distance_Å": 2.89, "neighbours": 1, "J_meV": -17.6}, {"pair": "Cr1–Cr2", "distance_Å": 2.9, "neighbours": 1, "J_meV": -12.1}, {"pair": "Mn2–Mn3", "distance_Å": 2.93, "neighbours": 1, "J_meV": 3.7}, {"pair": "Mn2–Mn3", "distance_Å": 2.95, "neighbours": 1, "J_meV": 8.3}, {"pair": "Mn1–Mn2", "distance_Å": 4.85, "neighbours": 1, "J_meV": -1.8}, {"pair": "Mn1–Mn2", "distance_Å": 4.85, "neighbours": 1, "J_meV": 0.4}]}, "ground_state": {"method": "r²SCAN+U", "program": "dft", "energy_above_hull_meV_per_atom": 100, "magnetic_order": "ferromagnetic", "kind_of_order_is_decided_in_this_method": false}, "notes_on_the_results": {"notes": ["In this calculation it is an insulator, with a gap of 0.27 eV. That is judged on a k-mesh, between whose points so narrow a gap may close. The moments on O13 (0.16 μB), O12 (0.13 μB), O1 (0.13 μB) and O15 (0.12 μB) count as induced, and not as spins. Induced moments are by Hirshfeld's partitioning.", "All of one atom's couplings add up to: Mn1 +18.3, Mn2 −9.57, Mn3 +21.0, Cr3 −13.9, Cr1 −4.15, Cr2 −9.14 meV. The model fades them out between 7 and 14 Å, and each sum is of the faded ones, though the chief couplings are given whole. Couplings that aren't listed change these sums markedly.", "Cooled in UppASD, the model ends in a spiral with a period of about 7.5 Å, 9.3 meV per spin below this order. That gain is 97.8% of the cooled state's energy. In that state the Mn2–Cr3 pairs at 2.89 Å that are parallel in this order have a mean cosine of −0.98, and the Cr1–Cr2 pairs at 2.90 Å that are parallel in this order have a mean cosine of −0.94.", "In a classical Monte Carlo (UppASD) the cooled state orders at 22 K, against 87 K in mean field. Since that state isn't the collinear order that was calculated, neither of its temperatures is given as a value. Couplings from small turns may not hold so far from the calculated order, so they suggest only that turning some spins would lower it.", "The response is on a k-mesh of 108 points, with a smearing of 0.05 eV.", "With the same couplings, quantum spins that all had one S would have mean-field and Curie–Weiss temperatures (S + 1)/S times as large as these classical ones. But the model's moments differ in size, and if the real spins do too, no such factor holds.", "For Cr, Mn, Fe and Ni, r²SCAN's couplings are usually too strong (judging by Alaei et al., arXiv:2504.15764). Classical spins order too low, which partly hides that in the temperature.", "The remaining notes are on the crystal's structure and ground state.", "The crystal's relaxation began in space group Cm with 24 atoms in the primitive cell, and didn't keep that symmetry."]}, "run_times": {"this_property": ["r²SCAN single point (24 atoms, 75 k-points, spin-polarised, light settings): 80 s on 16 vCPUs (Intel Xeon).", "r²SCAN single point with exchange couplings (24 atoms, 108 k-points, spin-polarised): 29 min on 16 vCPUs (Intel Xeon).", "UppASD, classical Heisenberg Monte Carlo temperature scan with the model's ground state (6 spins and 762 couplings per cell, supercells of some thousands of spins): 3.9 min on 2 vCPUs (AMD EPYC).", "Together these used 8.2 vCPU-hours."]}}